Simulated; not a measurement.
{"formula": "SrGeO3", "space_group": "P-1", "property": "electronic permittivity and Born charges", "method": {"name": "HSE06 perturbation theory, with the ions held, on the structure from r²SCAN", "program": "dft", "known_error": "In our tests of HSE06 on 19 crystals without moments, the electronic permittivity was typically 2% from the measured one, and at worst 35% too low."}, "notes": ["The indices and the reflectance, at normal incidence, hold well below the gap and above the vibrations, and the polarisability is by Clausius and Mossotti's relation. A single permittivity is a mean over directions, and the single index and the reflectance follow from the mean electronic permittivity. The principal indices are listed lowest first, and the birefringence is their spread.", "Tensors have x along a and y in the plane of a and b, and a Born tensor is that of the atom at its site's listed position, with a row for each direction of the field. An element's sites are numbered in the structure's order.", "The structure's stability wasn't tested in HSE06.", "The remaining notes are on the crystal's structure and ground state.", "The gap in r²SCAN is typically 20 to 30% too narrow, by our tests."], "structure": {"cell": {"a": 8.664, "b": 9.956, "c": 11.178, "alpha": 73.93, "beta": 89.95, "gamma": 77.87}, "sites": [["Sr", "2i", 0.0681, 0.1484, 0.1562], ["Sr", "2i", 0.1011, 0.1488, 0.5155], ["Sr", "2i", 0.2483, 0.4979, 0.0105], ["Sr", "2i", 0.2486, 0.5023, 0.5087], ["Sr", "2i", 0.4153, 0.8501, 0.3371], ["Sr", "2i", 0.4237, 0.8425, 0.9858], ["Ge", "2i", 0.0032, 0.4952, 0.7507], ["Ge", "2i", 0.1056, 0.7909, 0.2165], ["Ge", "2i", 0.2406, 0.2034, 0.861], ["Ge", "2i", 0.2546, 0.7949, 0.7108], ["Ge", "2i", 0.4, 0.2037, 0.359], ["Ge", "2i", 0.4972, 0.5068, 0.7487], ["O", "2i", 0.0037, 0.5866, 0.86], ["O", "2i", 0.0426, 0.4141, 0.4035], ["O", "2i", 0.0774, 0.8963, 0.635], ["O", "2i", 0.0903, 0.1094, 0.8434], ["O", "2i", 0.1234, 0.6265, 0.178], ["O", "2i", 0.1308, 0.7631, 0.3757], ["O", "2i", 0.1849, 0.3684, 0.7403], ["O", "2i", 0.2308, 0.8965, 0.1409], ["O", "2i", 0.2436, 0.76, 0.8708], ["O", "2i", 0.2507, 0.2393, 0.0035], ["O", "2i", 0.2732, 0.1024, 0.3294], ["O", "2i", 0.3148, 0.6288, 0.6745], ["O", "2i", 0.3675, 0.2398, 0.5009], ["O", "2i", 0.3836, 0.3672, 0.2382], ["O", "2i", 0.4015, 0.8937, 0.6467], ["O", "2i", 0.42, 0.0971, 0.8444], ["O", "2i", 0.4539, 0.5865, 0.3588], ["O", "2i", 0.4949, 0.4154, 0.903]], "relaxed_in": "r²SCAN", "starting_structure": "a measured one from the Crystallography Open Database"}, "values": {"electronic_permittivity": 2.9, "refractive_index": 1.7, "principal_refractive_indices": [1.694, 1.701, 1.712], "birefringence": 0.018, "reflectance_below_the_gap": 0.068, "electronic_polarisability_Å3_per_formula_unit": 6.97, "electronic_permittivity_tensor": [[2.93, 0, 0], [0, 2.89, -0.01], [0, -0.01, 2.87]], "born_charges_e": [{"site": "Sr1", "mean": 2.52, "tensor": [[2.54, -0.04, -0.13], [-0.12, 2.67, 0.05], [-0.28, 0, 2.35]]}, {"site": "Sr2", "mean": 2.52, "tensor": [[2.53, -0.02, -0.09], [-0.04, 2.55, -0.18], [-0.31, -0.17, 2.48]]}, {"site": "Sr3", "mean": 2.46, "tensor": [[2.52, 0.01, 0], [0.01, 2.2, 0.15], [-0.01, 0.14, 2.65]]}, {"site": "Sr4", "mean": 2.45, "tensor": [[2.51, 0, 0], [-0.01, 2.21, 0.14], [-0.01, 0.14, 2.65]]}, {"site": "Sr5", "mean": 2.51, "tensor": [[2.47, 0.1, 0.12], [0.04, 2.67, 0.05], [0.24, 0.02, 2.38]]}, {"site": "Sr6", "mean": 2.52, "tensor": [[2.49, -0.01, 0.18], [0.11, 2.56, -0.18], [0.26, -0.1, 2.5]]}, {"site": "Ge1", "mean": 2.99, "tensor": [[2.91, 0, -0.09], [0.08, 3.16, -0.08], [0.18, -0.09, 2.9]]}, {"site": "Ge2", "mean": 2.97, "tensor": [[3.26, 0.24, 0.28], [0.31, 2.92, 0.03], [0.18, -0.15, 2.73]]}, {"site": "Ge3", "mean": 3.01, "tensor": [[3.27, -0.05, 0.4], [-0.16, 2.98, -0.16], [0.39, 0.03, 2.79]]}, {"site": "Ge4", "mean": 3.03, "tensor": [[3.27, -0.25, -0.3], [-0.31, 2.96, 0], [-0.12, -0.21, 2.85]]}, {"site": "Ge5", "mean": 3.02, "tensor": [[3.28, 0.05, -0.36], [0.22, 3.0, -0.13], [-0.24, 0.08, 2.79]]}, {"site": "Ge6", "mean": 3.0, "tensor": [[2.91, 0.01, 0.09], [-0.06, 3.18, -0.09], [-0.16, -0.09, 2.91]]}, {"site": "O1", "mean": -1.8, "tensor": [[-1.61, -0.1, -0.13], [-0.1, -2.02, -0.39], [-0.1, -0.27, -1.76]]}, {"site": "O2", "mean": -1.79, "tensor": [[-1.62, 0.01, -0.15], [0.03, -1.63, 0.31], [-0.14, 0.2, -2.12]]}, {"site": "O3", "mean": -1.89, "tensor": [[-2.08, 0.16, -0.33], [0.16, -1.71, 0.27], [-0.25, 0.26, -1.88]]}, {"site": "O4", "mean": -1.82, "tensor": [[-2.59, -0.16, -0.51], [-0.18, -1.56, 0.04], [-0.49, 0.04, -1.29]]}, {"site": "O5", "mean": -1.84, "tensor": [[-1.78, -0.42, 0.24], [-0.44, -2.34, -0.07], [0.14, -0.08, -1.39]]}, {"site": "O6", "mean": -1.82, "tensor": [[-1.72, 0.09, -0.01], [0.09, -1.58, -0.07], [0.16, -0.03, -2.16]]}, {"site": "O7", "mean": -1.83, "tensor": [[-1.74, 0.46, -0.01], [0.41, -2.02, 0.46], [-0.12, 0.49, -1.74]]}, {"site": "O8", "mean": -1.86, "tensor": [[-2.08, -0.15, 0.31], [-0.13, -1.75, 0.09], [0.3, 0.08, -1.76]]}, {"site": "O9", "mean": -1.84, "tensor": [[-1.74, -0.05, 0.01], [-0.06, -1.55, -0.11], [-0.17, -0.07, -2.22]]}, {"site": "O10", "mean": -1.83, "tensor": [[-1.73, -0.09, 0.05], [0, -1.7, -0.22], [0.18, -0.27, -2.05]]}, {"site": "O11", "mean": -1.89, "tensor": [[-2.07, -0.32, -0.2], [-0.28, -2.04, -0.21], [-0.15, -0.21, -1.55]]}, {"site": "O12", "mean": -1.83, "tensor": [[-1.76, 0.39, -0.26], [0.4, -2.34, -0.05], [-0.16, -0.05, -1.39]]}, {"site": "O13", "mean": -1.83, "tensor": [[-1.73, 0.07, 0.01], [-0.03, -1.68, -0.24], [-0.14, -0.28, -2.08]]}, {"site": "O14", "mean": -1.83, "tensor": [[-1.74, -0.47, 0.01], [-0.43, -2.02, 0.46], [0.09, 0.46, -1.73]]}, {"site": "O15", "mean": -1.81, "tensor": [[-2.61, 0.13, 0.44], [0.11, -1.53, 0.13], [0.35, 0.13, -1.3]]}, {"site": "O16", "mean": -1.88, "tensor": [[-2.08, 0.32, 0.11], [0.31, -1.88, 0.03], [0.13, 0.03, -1.68]]}, {"site": "O17", "mean": -1.8, "tensor": [[-1.63, 0.1, 0.14], [0.1, -2.03, -0.36], [0.11, -0.26, -1.74]]}, {"site": "O18", "mean": -1.82, "tensor": [[-1.63, 0.01, 0.17], [-0.01, -1.67, 0.34], [0.15, 0.23, -2.15]]}]}, "ground_state": {"method": "r²SCAN", "program": "dft", "energy_above_hull_meV_per_atom": 0, "magnetic_order": "none"}, "run_times": {"this_property": ["HSE06 single point (60 atoms, 4 k-points): 40 s on 16 vCPUs (AMD EPYC).", "HSE06 DFPT permittivity and Born charges with their ground state (60 atoms, 4 k-points, further k-points of its own for the field's response): 5.6 min on 32 vCPUs (Intel Xeon).", "Together these used 3.2 vCPU-hours."]}}